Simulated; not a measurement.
{"formula": "CuMg3Cl8", "space_group": "C2/m", "property": "magnetic ground state among collinear orders", "method": {"name": "r²SCAN+rVV10", "program": "dft", "known_error": "On insulators without a U in our tests, it told rightly whether a magnet has a net moment or is an antiferromagnet in 124 of 135, missed measured ordered moments by 0.4 μB on average, and gave an order to 9 of 22 that really have none. Its competing phases and elements may have used any of our builds. Put on one zero, their energies agreed within 0.13 meV per atom in nine of ten, but about one magnetic run in fifty ended in another state."}, "notes": ["The moments are spins alone, and a site's is that within a sphere whose radius is about 0.4 of its atom's shortest bond.", "A label such as Cl3 counts that element's sites, in the structure's order.", "Without a U, the gap in r²SCAN+rVV10 of a compound with moments on an open d shell can be several times too narrow."], "caution": "Some of these results are doubtful; see the notes after them.", "values": {"magnetic_order": "antiferromagnetic", "kind_of_order_is_decided_in_this_method": true, "net_moment_μB_per_formula_unit": 0.0, "site_moments_μB": {"Cu": [0.59, -0.59], "Cl3": [0.08, -0.08]}, "list_of_orders_from_another_structure_or_filling": [{"order": "the ground state's order (spins opposed in half of the Cu–Cu pairs at 7.11 Å, half at 7.14 Å and all at 7.20 Å)", "energy_meV_per_magnetic_atom": -5.1}, {"order": "spins opposed in all of the Cu–Cu pairs at 7.11 Å, all at 7.14 Å and none at 7.20 Å", "energy_meV_per_magnetic_atom": -4.7}, {"order": "spins opposed in half of the Cu–Cu pairs at 7.11 Å, half at 7.14 Å and none at 7.20 Å", "energy_meV_per_magnetic_atom": -4.5}, {"order": "spins opposed in none of the Cu–Cu pairs at 7.11 Å, all at 7.14 Å and all at 7.20 Å", "energy_meV_per_magnetic_atom": -3.5}, {"order": "parallel spins", "energy_meV_per_magnetic_atom": 0}]}, "structure": {"cell": {"a": 12.667, "b": 7.083, "c": 7.09, "beta": 125.07}, "sites": [["Cu", "2a", 0, 0, 0], ["Mg", "2b", 0, 0.5, 0], ["Mg", "4e", 0.25, 0.25, 0], ["Cl", "4i", 0.2628, 0, 0.2491], ["Cl", "4i", 0.2602, 0, 0.7638], ["Cl", "8j", 0.0046, 0.2333, 0.773]], "relaxed_in": "r²SCAN+rVV10", "starting_structure": "a calculated one from the Alexandria database"}, "ground_state": {"method": "r²SCAN+rVV10", "program": "dft", "energy_above_hull_meV_per_atom": 18}, "notes_on_the_results": {"notes": ["By their coarse meshes of k-points, the list's energies can be several meV off.", "The runs in the list of orders had another structure, spin state or filling of the orbitals than the ground state, so their energies don't measure the coupling of its spins.", "Spins are opposed in all of the Cu–Cu pairs at 7.09 Å and in half at 7.16 Å. The spins form alternating (1 1 −1) layers, 5.0 Å apart. With its spins parallel, the net moment is 1.00 μB per formula unit, which counts the spin outside the spheres too.", "This is the lowest state found from 11 collinear starts. The list's distances and energies, per Cu, are from rougher runs with fewer k-points, on the structure to which parallel spins first relaxed. With the two compared states relaxed and with the full k-points, this state lies 1.7 meV per Cu below parallel spins. The list leaves out further states, from −2.5 up.", "Parallel spins gain 59 meV per Cu by a distortion that changes the crystal's symmetry, to which an opposed order led, and the comparison allows for that."]}}